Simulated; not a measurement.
{"formula": "Mn2Zn6Al", "space_group": "Fmmm", "property": "relaxed structure and formation energy", "method": {"name": "r²SCAN", "program": "dft", "known_error": "On magnetic metals in our tests, it missed measured formation enthalpies by 0.08 eV per atom and volumes by 2% on average. Its competing phases and elements may have used any of our builds. Put on one zero, their energies agreed within 0.13 meV per atom in nine of ten, but about one magnetic run in fifty ended in another state."}, "notes": ["A learned potential took the relaxation's first steps, and DFT finished it. No distortion of lower symmetry was looked for, except any that an order of spins or orbitals brings, so the crystal may be unstable against one.", "The hull is built from a list of measured and predicted phases of these elements, in the same method. Most of those were relaxed by a learned potential and then loosely by DFT, which in a few left the potential's cell as it was.", "In our tests the cohesive energies of 22 transition metals missed by 0.4 eV per atom on average, and a compound carries its elements' errors in proportion.", "The states at the Fermi level are averaged over about 0.1 eV.", "A label such as Zn1 counts that element's sites, in the structure's order.", "The formation energy is relative to antiferromagnetic δ-Mn (lower in r²SCAN than its usual form), hcp Zn and fcc Al.", "Our list of phases has no other structure of this formula, so none was compared.", "r²SCAN can give a metal moments that are too large, or that the real one lacks, and can choose the wrong order."], "values": {"formation_energy_eV_per_atom": -0.089, "energy_above_hull_meV_per_atom": 28, "cohesive_energy_eV_per_atom": 2.19, "band_gap_eV": 0.0, "states_at_fermi_level_per_eV_per_atom": 0.39, "unenhanced_sommerfeld_coefficient_mJ_per_K2_per_mol_of_atoms": 0.93, "density_g_per_cm3": 6.98, "volume_Å3_per_atom": 13.99, "magnetic_order": "antiferromagnetic", "kind_of_order_is_decided_in_this_method": true, "net_moment_μB_per_formula_unit": 0.0, "dimensions_of_bonding": 3, "is_polar": false, "nearest_neighbours_Å": {"Zn–Zn": 2.64, "Mn–Al": 2.67}, "neighbours": {"Mn": "2 Al at 2.67 Å, 8 Zn (6 at 2.70 and 2 at 2.72 Å) and 2 Mn at 2.78 Å [cuboctahedron]", "Zn1": "8 Zn (2 at 2.64, 2 at 2.70 and 4 at 2.73 Å), 2 Mn at 2.70 Å and 2 Al at 2.73 Å [cuboctahedron]", "Zn2": "8 Zn at 2.68 to 2.73 Å, 3 Mn (2 at 2.70 and 1 at 2.72 Å) and 1 Al at 2.72 Å [cuboctahedron]", "Al": "4 Mn at 2.67 Å and 8 Zn (4 at 2.72 and 4 at 2.73 Å) [cuboctahedron]"}, "shortest_distances_of_other_pairs_Å": {"Al–Al": 3.82}, "lowest_mixture_of_other_formulas": [{"formula": "MnZn3", "space_group": "Pm-3m", "share_of_atoms": 0.444, "formation_energy_eV_per_atom": -0.101, "structure_is_from": "the Materials Project"}, {"formula": "Zn", "share_of_atoms": 0.333}, {"formula": "MnAl", "space_group": "P4/mmm", "share_of_atoms": 0.222, "formation_energy_eV_per_atom": -0.324, "structure_is_from": "the Materials Project"}], "energy_above_that_mixture_meV_per_atom": 28}, "structure": {"cell": {"a": 3.823, "b": 11.531, "c": 11.425}, "sites": [["Mn", "8h", 0, 0.3378, 0], ["Zn", "8i", 0, 0, 0.33], ["Zn", "16m", 0, 0.1684, 0.1662], ["Al", "4a", 0, 0, 0]], "relaxed_in": "r²SCAN", "before_relaxation": {"source": "a calculated one from the Alexandria database", "space_group": "Fmmm", "cell": {"a": 3.83, "b": 11.474, "c": 11.603}, "sites": [["Mn", "8h", 0, 0.338, 0], ["Zn", "8i", 0, 0, 0.332], ["Zn", "16m", 0, 0.1696, 0.1626], ["Al", "4a", 0, 0, 0]]}}, "run_times": {"relaxation_and_ground_state": ["The learned potential PET-OMat, first guess at the structure, which DFT may not use (9 atoms): 8 s on 4 vCPUs (AMD EPYC).", "r²SCAN single point, 6 runs (9 atoms, spin-polarised): from 8 s (81 k-points) to 25 s (324 k-points, light settings) on 4 vCPUs, summing to 99 s.", "r²SCAN single point, 10 runs (spin-polarised): from 8 s (18 atoms, 162 k-points, light settings) to 19 s (18 atoms, 180 k-points, light settings) on 16 vCPUs, summing to 2.1 min.", "r²SCAN relaxation, 4 runs (spin-polarised): from 16 s (9 atoms, 375 k-points, 6 steps) to 22 s (18 atoms, 324 k-points, 4 steps) on 16 vCPUs (AMD EPYC), summing to 77 s.", "r²SCAN single point with band energies (18 atoms, 324 k-points, bands at 147 k-points, spin-polarised): 42 s on 16 vCPUs (Intel Xeon).", "Together these used 73 vCPU-minutes."]}}